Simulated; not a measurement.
{"formula": "SiO2", "space_group": "C222_1", "property": "point defect", "of": {"defect": "Si vacancy"}, "method": {"name": "r²SCAN supercell at one k-point, searched from several starting structures in PBEsol, corrected for its size, and set against HSE06's band edges", "program": "VASP 6.6.1, with our DFT code for the band edges and the permittivity, and pydefect 0.10.1 for the correction"}, "notes": ["Charges from +2 to −4 were calculated, in a supercell of 48 atoms whose images lie 9.6 Å apart. There, at one mean-value k-point, away from Γ, VASP relaxed 31 defect structures with PBEsol, and then, with r²SCAN, the best at each charge that the defect held. A relaxation stops, often at its first step in the second functional, once it is predicted to gain under 4 meV more in the first or 8 meV in the second, and that gain is counted. One that runs out of steps may have up to 50 meV left. The size correction (after Kumagai and Oba) uses a static permittivity of 3.8 to 3.9 by axis.", "Only the nearest neighbours are listed, so longer bonds may be left out.", "The remaining notes are on the crystal's structure and ground state.", "The gap in r²SCAN is typically 20 to 30% too narrow, by our tests."], "caution": "Some of these results are doubtful; see the notes after them.", "values": {"stable_charges": null, "transition_levels": null, "formation_energy_with_fermi_level_at_valence_band_top_eV": null, "formation_energy_with_fermi_level_in_mid_gap_eV": null}, "structure": {"cell": {"a": 4.932, "b": 8.827, "c": 8.202}, "sites": [["Si", "8c", 0.0914, 0.1639, 0.0628], ["O", "4a", 0.1912, 0, 0], ["O", "4b", 0, 0.1544, 0.25], ["O", "8c", 0.1593, 0.2187, 0.549]], "relaxed_in": "r²SCAN", "starting_structure": "a calculated one from the Materials Project"}, "ground_state": {"method": "r²SCAN", "program": "our DFT code", "energy_above_hull_meV_per_atom": 9, "magnetic_order": "none"}, "notes_on_the_results": {"notes": ["The band edges are HSE06's, by our DFT code, 7.5 eV apart. Aligned by the mean electrostatic potential, HSE06's valence-band top lies 0.88 eV below r²SCAN's, and its conduction-band bottom 0.28 eV above r²SCAN's, whose gap is 6.34 eV with the supercell's settings. Unless it is said below, a deep level stays put while those edges move, so its depth changes by that edge's shift.", "The defect's levels aren't settled, since at a charge of +2, 0, −2 and −4 the whole cell rearranged. Started from the same rearrangement, the perfect supercell gains nothing that matters in PBEsol, so the rearrangement is the defect's own, and reaches too far for this cell.", "The study goes on without counting those runs of the defect, so none of the numbers below is settled. That leaves no calculated state at a charge of −4, though one there may be stable. It may lie far lower, so any formation energy below may be far too high, and any charge beyond those that were calculated is a guess. As the Fermi level rises through the gap, the defect's charge goes from +1 to 0, then −1, then −2. (+1/0) lies 3.10 eV above the valence-band top and 4.39 eV below the conduction-band bottom. (0/−1) lies 4.71 eV above the valence-band top and 2.79 eV below the conduction-band bottom. (−1/−2) lies 6.75 eV above the valence-band top and 0.75 eV below the conduction-band bottom.", "At a charge of −2, one O atom nearby moves 2.3 Å, into the empty site, and then has 1 O at 1.41 Å. At a charge of −1, with one unpaired electron and 56% of the atoms' spin on one Si, one O atom nearby moves 2.3 Å, into the empty site, and then has 1 O at 1.41 Å. At a charge of 0, one O atom nearby moves 2.2 Å, into the empty site, and then has 2 O at 1.45 to 1.62 Å. At a charge of +1, with one unpaired electron and 65% of the atoms' spin on one O, one O atom nearby moves 2.8 Å, into the empty site, and then has 2 O at 1.41 to 1.45 Å.", "Formation energy, not settled: 10.39 eV with the Fermi level in mid-gap (7.30 eV at the valence-band top and 6.86 eV at the conduction-band bottom), under the conditions of growth that favour the defect most, with a chemical potential, counted from the element at 0 K, of −6.84 eV for Si, in equilibrium with O₂ gas at 1000 K and 1 bar. Under the conditions that favour it least, it costs 6.84 eV more.", "At a charge of +1 the defect can capture an electron from the conduction-band bottom, which frees 4.39 eV. Its luminescence isn't settled, since its levels aren't, so these numbers are only for information. The atoms then move, by 5.5 amu^½ Å in mass-weighted distance, and give 1.34 eV to phonons, so the emission peaks at 3.06 eV. Of that relaxation, 0.45 eV is the correction for the cell's size, mostly for the ions' polarisation beyond it. The motion and its forces are only those within the cell. By the forces that set off that motion, the phonons' mean energy is 92 meV, and so the Huang–Rhys factor is 15. That makes the band 0.82 eV wide at half its height in the cold, and 0.85 eV at 300 K. The two states' parabolas cross 1.7 eV up, which is the classical barrier to capture without light. Any error in HSE06's gap passes into these energies.", "At a charge of +2, 0, −2 and −4 at least one starting structure didn't settle, or rearranged the whole cell, and is left out. At a charge of −2 or above, the vacancy's holes can bond the anions around it in many ways. So further starting structures brought those anions together, or moved one towards the empty site. The most promising new structures, if any, were also relaxed in r²SCAN, and count where it finds them clearly lower. A still lower one isn't ruled out.", "These further numbers aren't settled. States at a charge of +2, 0, −2 and −4 aren't counted, since the whole cell rearranged. If they are counted, then by r²SCAN's own states, at +2, +1, 0, −1, −2 and −4, (0/−2) lies 2.16 eV below the conduction-band bottom, (−2/−4) lies 0.86 eV below the conduction-band bottom and the uncounted state at a charge of +2 misses being stable by 1.50 eV. The formation energy in mid-gap is then 5.26 eV, under the conditions of growth that favour the defect most.", "The remaining notes are on the crystal's structure and ground state.", "The crystal's relaxation moved far from the starting structure.", "The crystal lies 9 meV per atom above another structure of this formula, a measured one (COD 9005017) in space group P3_221."], "on_the_method": {"known_error": "This sort of defect wasn't checked systematically, but donors' levels deeper than 0.1 eV were 0.4 eV from measured ones on average, and anion vacancies' 0.6 eV; formation energies were 0.5 eV off for Schottky and Frenkel pairs, nearly all in halides, and a like calculation of neutral oxygen vacancies was 0.8 eV off."}}, "run_times": {"this_property": ["Our DFT code, r²SCAN single point (12 atoms, 48 k-points): 5 s on 4 vCPUs (AMD EPYC).", "Our DFT code, HSE06 single point (12 atoms, 32 k-points): 15 s on 16 vCPUs (AMD EPYC).", "Our DFT code, r²SCAN single point with band energies (12 atoms, 108 k-points, bands at 4 k-points): 7 s on 4 vCPUs (AMD EPYC).", "Our DFT code, r²SCAN DFPT Γ-point phonons, permittivity and Born charges with their ground state (12 atoms, 48 k-points, further k-points of its own for the field's response): 22 s on 16 vCPUs (AMD EPYC).", "pydefect, finite-size charge corrections, 36 runs: 2 to 5 s each on 4 vCPUs (AMD EPYC), summing to 1.7 min.", "Its runs, timed or not, include those on the perfect crystal, and any on an element, but not those behind its hull of competing phases."]}}